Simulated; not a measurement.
{"formula": "Nb4MoSn2Si", "space_group": "I4/mcm", "property": "Mössbauer parameters", "of": {"nucleus": "119Sn"}, "method": {"name": "r²SCAN", "program": "dft", "known_error": "In our tests its isomer shifts missed 27 measured ones by 0.12 mm/s on average, and its splittings were typically a quarter off, and too large for tin(II)."}, "notes": ["The parameters are for atoms at rest. Velocities are for the γ ray of 23.87 keV. The splitting has the sign of eQVzz, for the excited level's tabulated quadrupole moment Q of −132 mb (Stone, IAEA, INDC(NDS)-0833, 2021).", "The isomer shift is against CaSnO₃ or SnO₂, from the density at the nucleus by a straight line that is fitted to the measured shifts of 27 sites. How well it ranks similar crystals hasn't been tested.", "Spin–orbit coupling is left out, which can move the gradients at and beside Sn. In our tests it moved some heavy elements' by next to nothing, and Bi's in Bi₂Se₃ by over half.", "The remaining notes are on the crystal's structure and ground state.", "r²SCAN puts grey tin, the reference for Sn, about 0.1 eV per atom too far below white tin, the metal (against the real difference in Mehl et al., arXiv:2010.07168). So a metal's formation energy can be about 0.1 eV too high for each Sn atom, as our fit to measured intermetallics also finds, with a wide scatter. That changes its energy above the hull only where elemental Sn is a competing phase."], "values": {"sites": {"Sn": {"isomer_shift_mm_per_s": 1.53, "quadrupole_splitting_mm_per_s": -0.85, "Vzz_1e21_V_per_m2": 10.2, "asymmetry": 0.24, "Vzz_axis": "along c"}}}, "structure": {"cell": {"a": 10.545, "c": 5.104}, "sites": [["Nb", "16k", 0.0724, 0.2113, 0], ["Mo", "4b", 0, 0.5, 0.25], ["Sn", "8h", 0.1651, 0.6651, 0], ["Si", "4a", 0, 0, 0.25]], "relaxed_in": "r²SCAN", "starting_structure": "a calculated one, made by putting other elements into a structure from the Materials Project or the Crystallography Open Database and relaxing it with the learned potential PET-OMat"}, "ground_state": {"method": "r²SCAN", "program": "dft", "energy_above_hull_meV_per_atom": 42, "magnetic_order": "none"}, "notes_on_the_results": {"notes": ["By Löwdin's projections, Sn's valence shell holds 1.22 s and 2.97 p electrons, of which the p orbital along the axis of Vzz holds 0.96 electrons, and the two across it 1.01 each on average. These counts move charge from anions to cations, so they compare only between sites with like neighbours, and to about 0.03 electron. In our tests an imbalance of under 0.2 electron followed the gradient poorly. In a few test crystals an s electron was worth about +3.6 mm/s of shift, and a p electron −0.4."]}, "run_times": {"this_property": ["r²SCAN single point with electric field gradients (16 atoms, 648 k-points): 14 s on 16 vCPUs (AMD EPYC).", "r²SCAN single point with electric field gradients (16 atoms, 320 k-points): 27 s on 4 vCPUs (AMD EPYC).", "r²SCAN single point (16 atoms, 320 k-points): 42 s on 4 vCPUs (AMD EPYC).", "Together these used 8.3 vCPU-minutes."]}}